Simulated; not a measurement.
{"formula": "La7Co4InGe12", "space_group": "P4/m", "property": "relaxed structure and formation energy", "method": {"name": "r²SCAN", "program": "dft", "known_error": "On magnetic metals in our tests, it missed measured formation enthalpies by 0.08 eV per atom and volumes by 2% on average. Its competing phases and elements may have used any of our builds. Put on one zero, their energies agreed within 0.13 meV per atom in nine of ten, but about one magnetic run in fifty ended in another state."}, "notes": ["A learned potential took the relaxation's first steps, and DFT finished it. No distortion of lower symmetry was looked for, except any that an order of spins or orbitals brings, so the crystal may be unstable against one.", "The hull is built from a list of measured and predicted phases of these elements, in the same method. Most of those were relaxed by a learned potential and then loosely by DFT, which in a few left the potential's cell as it was.", "In our tests the cohesive energies of 22 transition metals missed by 0.4 eV per atom on average, and a compound carries its elements' errors in proportion.", "The states at the Fermi level are averaged over about 0.1 eV.", "A label such as La1 counts that element's sites, in the structure's order.", "Our list of phases has no other structure of this formula, so none was compared.", "r²SCAN puts the magnetic metals Cr, Fe and Co too low in energy beside many of their compounds, so one that has been made can seem unstable, most of all where that element is among its competing phases. In our tests, the formation energies of CoSb, Co₂P, Zr₂Co, HfCo₂, FeGe, FeSi and Cr₃Si lay about 0.1 to 0.2 eV per atom above measured ones, but those of Pt's alloys with Cr or Fe (CrPt₃, FePt, FePt₃ and Fe₃Pt) lay about as far below."], "caution": "Some of these results are doubtful; see the notes after them.", "structure": {"cell": {"a": 10.723, "c": 4.383}, "sites": [["La", "1a", 0, 0, 0], ["La", "2f", 0, 0.5, 0.5], ["La", "4k", 0.3184, 0.3216, 0.5], ["Co", "4j", 0.1154, 0.7252, 0], ["In", "1c", 0.5, 0.5, 0], ["Ge", "4j", 0.1092, 0.2848, 0], ["Ge", "4j", 0.209, 0.5159, 0], ["Ge", "4k", 0.0529, 0.7974, 0.5]], "relaxed_in": "r²SCAN", "before_relaxation": {"source": "a guess, made by putting other elements into another crystal's structure, and relaxing or resizing it with learned potentials", "space_group": "P4/m", "cell": {"a": 10.759, "c": 4.364}, "sites": [["La", "1a", 0, 0, 0], ["La", "2f", 0, 0.5, 0.5], ["La", "4k", 0.3216, 0.3245, 0.5], ["Co", "4j", 0.1147, 0.7234, 0], ["In", "1c", 0.5, 0.5, 0], ["Ge", "4j", 0.1108, 0.2825, 0], ["Ge", "4j", 0.207, 0.5155, 0], ["Ge", "4k", 0.0588, 0.7973, 0.5]]}}, "values": {"formation_energy_eV_per_atom": -0.639, "energy_above_hull_meV_per_atom": 78, "cohesive_energy_eV_per_atom": 4.61, "band_gap_eV": 0.0, "states_at_fermi_level_per_eV_per_atom": 0.41, "unenhanced_sommerfeld_coefficient_mJ_per_K2_per_mol_of_atoms": 0.98, "density_g_per_cm3": 7.23, "volume_Å3_per_atom": 21.0, "magnetic_order": "antiferromagnetic", "kind_of_order_is_decided_in_this_method": true, "net_moment_μB_per_formula_unit": 0.0, "dimensions_of_bonding": 3, "is_polar": false, "nearest_neighbours_Å": {"Co–Ge": 2.41, "La–Ge": 3.07, "In–Ge": 3.13}, "neighbours": {"La1": "12 Ge (8 at 3.14 and 4 at 3.27 Å) and 4 Co at 3.20 Å", "La2": "10 Ge (4 at 3.14, 2 at 3.24 and 4 at 3.39 Å), 4 Co at 3.49 Å and 4 La (2 at 3.91 and 2 at 3.96 Å)", "La3": "7 Ge at 3.07 to 3.24 Å, 2 Co at 3.15 Å, 2 In at 3.50 Å and 4 La (2 at 3.86, 1 at 3.91 and 1 at 3.96 Å)", "Co": "5 Ge at 2.41 to 2.54 Å and 5 La (2 at 3.15, 1 at 3.20 and 2 at 3.49 Å)", "In": "4 Ge at 3.13 Å and 8 La at 3.50 Å", "Ge1": "2 Co at 2.41 and 2.54 Å, 3 Ge (1 at 2.70 and 2 at 2.93 Å) and 5 La (2 at 3.16, 1 at 3.27 and 2 at 3.39 Å)", "Ge2": "1 Co at 2.46 Å, 1 Ge at 2.70 Å (Co–Ge–Ge 133°), 6 La (2 at 3.07, 2 at 3.14 and 2 at 3.24 Å) and 1 In at 3.13 Å", "Ge3": "2 Co at 2.42 Å (130° apart), 4 Ge (2 at 2.93 and 2 at 3.18 Å) and 4 La (3 at 3.14 and 1 at 3.24 Å)"}, "lowest_mixture_of_other_formulas": [{"formula": "LaCoGe2", "space_group": "Cmcm", "share_of_atoms": 0.667, "formation_energy_eV_per_atom": -0.655, "structure_is_from": "the Materials Project"}, {"formula": "La3Ge5", "space_group": "Fdd2", "share_of_atoms": 0.191, "formation_energy_eV_per_atom": -0.855, "structure_is_from": "the Materials Project"}, {"formula": "La2InGe2", "space_group": "P4/mbm", "share_of_atoms": 0.119, "formation_energy_eV_per_atom": -0.868, "structure_is_from": "the Materials Project"}, {"formula": "LaIn3", "space_group": "P6_3/mmc", "share_of_atoms": 0.024, "formation_energy_eV_per_atom": -0.598, "structure_is_by_analogy": true}], "energy_above_that_mixture_meV_per_atom": 78}, "notes_on_the_results": {"notes": ["The formation energy is relative to double hcp La, ferromagnetic fcc Co (lower in r²SCAN than its usual form), tetragonal In and diamond Ge.", "The relaxed crystal is itself among the listed phases, one built by analogy with a form of Dy₇Co₄InGe₁₂.", "DFT often gives a metal weak moments that the real one lacks, so this one's may not be real."]}, "run_times": {"relaxation_and_ground_state": ["The learned potential PET-OMat, first guess at the structure, which DFT may not use (24 atoms): 11 s on 4 vCPUs (AMD EPYC).", "r²SCAN single point, 2 runs (24 atoms): 47 s (72 k-points, light settings) and 1.7 min (24 k-points, spin-polarised) on 4 vCPUs (Intel Xeon).", "r²SCAN single point, 16 runs (spin-polarised): from 28 s (24 atoms, 72 k-points, light settings) to 2.6 min (48 atoms, 32 k-points, light settings) on 16 vCPUs (Intel Xeon), summing to 22 min.", "r²SCAN relaxation, 2 runs (spin-polarised, 5 steps): 64 s (24 atoms, 80 k-points) and 2.4 min (48 atoms, 54 k-points) on 16 vCPUs (Intel Xeon).", "r²SCAN single point (24 atoms, 72 k-points, spin-polarised, light settings): 7.7 min on 16 vCPUs (Intel Xeon).", "r²SCAN single point with band energies (48 atoms, 96 k-points, bands at 57 k-points, spin-polarised): 4.7 min on 16 vCPUs (Intel Xeon).", "Together these used 10 vCPU-hours."]}}